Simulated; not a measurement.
{"step": "SiCl4* → SiCl3* + Cl*", "covered_by": "CH2CHCH2*, 7 in the cell, or 6.3 a nm²", "face": "CoSi₂(111)", "about": "Part of a network of reactions for the thermal atomic layer deposition of CoSi2 on itself. The slab was cut from the crystal at rev-vdW-DF2's lattice (a = 5.349 Å), and is 10.7 Å thick, with its lowest 50% of atoms held and Si outermost. In rev-vdW-DF2 it had the lowest surface energy of 18 endings of 9 low-index faces that aren't polar, each in its smallest cell, at chemical potentials midway between those of the film's equilibria with its two neighbouring solids. In rev-vdW-DF2's tests of this slab with Cl, CO and an adatom, a finer k-mesh than the energies' moved an energy of adsorption by up to 0.02 eV (1.6%), a wider cell (where the site was the same) by 0.01 eV (1.2%), and more held layers by 0.09 eV (7.5%), where the percentages are of those energies' mean size.", "method": "Plane-wave PAW DFT in our DFT code. rev-vdW-DF2 made the structures and vibrations, from starts that learned potentials proposed, and r²SCAN+rVV10, optB88-vdW and RPBE are single points on those structures. optB88-vdW is close kin to rev-vdW-DF2, so their agreement shows little. RPBE has no dispersion, so it binds large fragments too weakly, to the slab and to each other. A star marks what is adsorbed. Energies are electronic, with no zero-point energy unless they say so. PET-MAD ran with D3 dispersion. The slab is Co36Si72, with its lowest 54 atoms held, in a cell of 1.12 nm² by 32.5 Å, with a dipole correction. Its k-mesh is 2×2 shifted for structures and 3×3 shifted for energies, which are extrapolated from a Gaussian smearing of 0.2 eV. Each energy had a search for lower electronic states. rev-vdW-DF2's also tested for a magnet, and the other methods have spin only where it found one. In a bond or a structure the slab's atoms are marked (s) and the layer's (l), and z is from the slab's highest atom under the layer alone. Atoms count as bonded within 1.22 times the sum of their covalent radii plus 0.1 Å, and hollows of different stacking aren't told apart. Wavenumbers are with the slab held still, so by the reduced mass the stretch of a bond to one of its atoms is too low, by up to about half where that atom is much the lighter. The layer is held still too, so the stretch of a heavy atom's bond to one of its light atoms can be several times too low. The layer's copies are spectators, and whatever the equation names is added to them. Every structure has that same count, which stay whole on the slab but are arranged anew, and its energy is taken against the layer alone, as its own search arranged it, which needn't be the lowest way. What is added can squeeze the spectators into the rest of a small cell, which can cost more than on a wide face at this coverage. Only a metal atom that is added, bare or in a complex, may bond to spectators, and not if one of its ligands is their like. Any other bond to one counts as another species, and so as another step. Whether such a layer would form, or last at a process's temperature, isn't tested here. Each reactant and product is at its lowest found, in a cell of its own with the whole layer. But SiCl4* was sought by landing the free molecule, so a lower form may lie behind a barrier. A path may pass through such a form, and the values still count from the given one.", "the_layer_alone_in_rev-vdW-DF2": {"copies_by_their_bonds": {"C to 1 Si": 5, "C to 1 Co; C to 1 Si (×2)": 2}, "it_rebuilds_the_face": "It moves atoms of the slab by up to about 0.9 Å."}, "search": "The learned potential PET-MAD began 36 scans and 80 guesses with the bonds half made, tried tops in 144 further arrangements of the spectators, and refined the lowest. DFT tried 1 of its lowest paths, and a lower one may exist. Moves between sites, of the spectators too, are taken to be faster than the step.", "known_errors": ["Against 15 barriers of small molecules on Ru, Rh, Ir and NiAl, derived from measurements (three are those of functionals that match molecular beams, one of them RPBE), the mean absolute error was 0.41 eV (46% of the mean size) in rev-vdW-DF2, 0.50 (55%) in r²SCAN+rVV10, 0.35 (39%) in optB88-vdW and 0.16 (18%) in RPBE. On average rev-vdW-DF2 put the 7 from the gas 0.56 eV (77%) too low, the 5 splittings on the surface 0.29 eV (31%) too low and the 3 recombinations 0.28 eV (22%) too high. In rev-vdW-DF2, 29 differences between them of over 0.2 eV (0.87 on average) were 58% off, and 86% had the right sign. So rev-vdW-DF2 missed our pass mark (0.2 eV and 25%, with differences under 50% off and 85% right in sign). RPBE met it. Trends between faces are barely tested. No measured case had a halogen, a precursor or a large ligand, or was on Mo or a silicide.", "That check is of clean faces. Among spectators only two values were checked, water's binding among O on Ru and CO's barrier to burning among O on Rh (with 0.44 of a layer, against the measured 0.5), and the mean absolute error was 0.18 eV (20% of the mean size) in rev-vdW-DF2, 0.33 (37%) in r²SCAN+rVV10, 0.18 (21%) in optB88-vdW and 0.27 (30%) in RPBE. These are too few for a pass.", "A lower arrangement may exist. A fragment that is no step's reactant has seldom had such a start.", "Of 161 random states and tops on covered faces, a search twice as long from another seed found one lower by over 0.1 eV for 29 (18%), by 1.12 eV at most, and only a higher one for 25. It found one for 1 of the 2 that had none.", "In 14 random cases with no spin in the narrower cells, VASP's r²SCAN+rVV10 gave the saddles' heights over their two ends within 0.008 eV of this program's on average (1.0% of their mean size), and 0.04 eV at worst."], "outcome": "The top is a saddle that was converged on DFT's forces, with a negative curvature along its mode. DFT relaxations from its two sides gave the structures before and after it. Those could stop at 0.05 eV/Å, so either may be a shelf and no true minimum.", "top_above_the_reactants_eV": {"covered": {"r²SCAN+rVV10": 2.63, "optB88-vdW": 2.32, "RPBE": 3.12}, "clean": {"rev-vdW-DF2": 1.06, "r²SCAN+rVV10": 1.06, "optB88-vdW": 1.14, "RPBE": 1.4}}, "top_above_the_free_molecule_eV": {"covered": {"r²SCAN+rVV10": 2.18, "optB88-vdW": 1.7, "RPBE": 3.41, "signs": "agree"}, "clean": {"rev-vdW-DF2": 0.66, "r²SCAN+rVV10": 0.64, "optB88-vdW": 0.63, "RPBE": 1.62}}, "rates": {"about": "By transition-state theory, at kT/h over the highest in free energy of the top and the two sides, with no tunnelling, diffusion or count of equivalent paths. Where two fragments meet, a constant is per site, and is to be multiplied by both coverages. The adsorbate's atoms vibrate harmonically on a rigid slab, with imaginary modes and those under 50 cm⁻¹ raised to that, which understates the entropy of what is loosely bound. They leave out the layer's own vibrations and the entropy of its arrangements. The products apart have no energy here, so no rise to them is counted.", "°C": [200, 300, 400], "forward": {"rev-vdW-DF2_zero_point_change_to_the_top_eV": -0.04, "rev-vdW-DF2_prefactor_over_the_top_at_300_°C_per_s": "5.0e+12", "log10_rate_constant_per_s": {"rev-vdW-DF2": [-12.4, -8.0, -4.9], "r²SCAN+rVV10": [-14.9, -10.0, -6.6], "optB88-vdW": [-11.6, -7.3, -4.3], "RPBE": [-20.1, -14.4, -10.3], "range": [8.5, 7.1, 6.0], "range_without_RPBE": [3.3, 2.7, 2.3]}}, "from_the_gas": {"about": "Of an ideal gas that is trapped at every collision, and then either leaves or takes this step, on 15 sites a nm². It assumes a free way to where the path begins, which may be a ready hole in the layer, so the real chance may be orders of magnitude lower.", "collisions_per_site_and_s_at_10_Pa": [6200.0, 5600.0, 5200.0], "log10_chance_per_collision_if_the_way_in_is_free": {"rev-vdW-DF2": [-24.2, -20.4, -17.6], "r²SCAN+rVV10": [-26.5, -22.2, -19.2], "optB88-vdW": [-21.4, -18.0, -15.6], "RPBE": [-39.5, -33.0, -28.4], "range": [18.1, 15.0, 12.8], "range_without_RPBE": [5.1, 4.2, 3.6]}}}, "in_rev-vdW-DF2": {"apart": {"SiCl4*": "it lies clear of the slab", "Cl*": "Cl to 1 Si"}, "along_the_path": {"before": {"eV_against_the_top_on_the_structures_mesh": -1.62, "parting_Si2–Cl3_Å": 2.04, "bonded": "it lies clear of the slab"}, "top": {"eV_against_the_top_on_the_structures_mesh": 0.0, "parting_Si2–Cl3_Å": 2.73, "bonded": "Cl to 1 Si"}, "after": {"eV_against_the_top_on_the_structures_mesh": -0.08, "parting_Si2–Cl3_Å": 3.42, "bonded": "Cl to 1 Si"}}, "at_the_top": {"bonds_to_the_slab_Å": {"Cl3–Si(s)": [2.37]}, "own_bonds_Å": {"Cl1–Si2": 2.1, "Si2–Cl4": 2.09, "Si2–Cl5": 2.11}, "bader_charge_e": -0.7, "bader_charges_e": {"Cl1": -0.71, "Si2": 2.03, "Cl3": -0.61, "Cl4": -0.7, "Cl5": -0.71}, "work_function_eV": {"the_layer_alone": 4.17, "with_it": 5.02}, "moment_of_the_cell_μB": 0.72, "wavenumbers_cm-1": "125i 33 41 42 53 67 71 149 158 173 219 236 396 489 495", "to_the_nearest_spectators_Å": ["Cl3–H(l) 2.25", "Cl3–H(l) 2.35", "Cl3–H(l) 2.57"]}}, "notes": ["In RPBE the reactant lies above the free molecule at this structure, so barriers and rates from that state mean little there."], "doubts": ["Some of these results are doubtful; see the notes after them."], "notes_on_the_results": {"doubts": ["SiCl4*, with the layer, moves an atom of the slab by about 0.93 Å, so it doesn't simply lie on the face as that was cut.", "Cl*, with the layer, moves an atom of the slab by about 0.95 Å, so it doesn't simply lie on the face as that was cut.", "The top, with the layer, moves an atom of the slab by about 0.93 Å, so it doesn't simply lie on the face as that was cut.", "Past the top one product has yet to bond to the surface. DFT didn't follow the rest of the way, so the barrier may be too low."]}, "run_times": ["a search for a fragment's layers with the learned potential PET-MAD (196 atoms): 9,457 s on 16 vCPUs (AMD EPYC).", "anneals by molecular dynamics, and relaxations with a learned potential, and not DFT (164 atoms): 122 s on one shared H100.", "relaxations with a learned potential, and not DFT (164 atoms): 2 s on one shared H100.", "rev-vdW-DF2 relaxation of a slab in our DFT code, 5 runs (164 atoms): 166 to 237 s each on 16 vCPUs (AMD EPYC).", "rev-vdW-DF2 single point on a slab in our DFT code, with a search for lower electronic states, 4 runs (164 to 169 atoms): 71 to 2,110 s each on 16 vCPUs (AMD EPYC, Intel Xeon).", "a search for a fragment's poses with the learned potential PET-MAD (113 atoms): 626 s on 16 vCPUs (AMD EPYC).", "a search for a step's saddles with the learned potential PET-MAD, 2 runs (113 to 169 atoms): 2,436 to 6,053 s each on 16 vCPUs (AMD EPYC).", "a search for a fragment's poses among spectators with the learned potential PET-MAD (169 atoms): 1,805 s on 16 vCPUs (AMD EPYC).", "rev-vdW-DF2 search for a saddle and its ends in our DFT code, with the learned potential PET-MAD choosing the steps (169 atoms): 754 s on 16 vCPUs (AMD EPYC).", "r²SCAN+rVV10 single point on a slab in our DFT code, with a search for lower electronic states (164 atoms): 331 s on 16 vCPUs (AMD EPYC).", "optB88-vdW single point on a slab in our DFT code, with a search for lower electronic states (164 atoms): 139 s on 16 vCPUs (AMD EPYC).", "RPBE single point on a slab in our DFT code, with a search for lower electronic states (164 atoms): 313 s on 16 vCPUs (Intel Xeon).", "r²SCAN+rVV10 single point on a slab in our DFT code, with a search for lower electronic states (169 atoms): 390 s on 32 vCPUs (Intel Xeon).", "optB88-vdW single point on a slab in our DFT code, with a search for lower electronic states (169 atoms): 276 s on 32 vCPUs (AMD EPYC).", "RPBE single point on a slab in our DFT code, with a search for lower electronic states (169 atoms): 217 s on 32 vCPUs (AMD EPYC).", "rev-vdW-DF2 force constants of an adsorbate by finite differences in our DFT code (169 atoms): 569 s on 16 vCPUs (AMD EPYC)."]}